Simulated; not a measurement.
{"formula": "Hg2GeSiAs4", "space_group": "I-4", "property": "point defect", "of": {"defect": "P on Si's site"}, "method": {"name": "HSE06 supercell at one k-point, with the atoms held where r²SCAN+rVV10 left them after a search in PBEsol, and corrected for its size", "program": "VASP 6.6.1, with our DFT code for the band gap and the permittivities, and pydefect 0.10.1 for the correction", "known_error": "Twenty donors' levels were 0.13 eV from measured ones on average, but the eight deeper than 0.1 eV were 0.3 off and the worst 1.2; those tests had no host whose gap r²SCAN closes."}, "caution": "Some of these results are doubtful; see the notes after them.", "structure": {"cell": {"a": 5.916, "c": 11.156}, "sites": [["Hg", "2a", 0, 0, 0], ["Hg", "2c", 0, 0.5, 0.25], ["Ge", "2b", 0, 0, 0.5], ["Si", "2d", 0, 0.5, 0.75], ["As", "8g", 0.2171, 0.2558, 0.6277]], "relaxed_in": "r²SCAN+rVV10", "starting_structure": "a calculated one from the Open Quantum Materials Database"}, "values": {"host_band_gap_eV": 0.09, "stable_charges": [1, 0], "transition_levels": [{"charges": "+1/0", "above_valence_band_eV": 0.09, "below_conduction_band_eV": 0.0, "kind": "shallow donor"}]}, "ground_state": {"method": "r²SCAN+rVV10", "program": "our DFT code", "energy_above_hull_meV_per_atom": 47, "magnetic_order": "none"}, "notes_on_the_results": {"notes": ["Charges from +1 to −3 were calculated, in a supercell of 48 atoms whose images lie 10.9 Å apart. There, at one mean-value k-point, away from Γ, VASP relaxed 19 defect structures with PBEsol, and then, with r²SCAN+rVV10, the best at each charge that the defect held. A relaxation stops, often at its first step in the second functional, once it is predicted to gain under 4 meV more in the first or 8 meV in the second, and that gain is counted. One that runs out of steps may have up to 50 meV left. The size correction (after Kumagai and Oba) uses a static permittivity of 24, from our DFT code's perturbation theory with r²SCAN. That functional gives this crystal next to no gap, so the permittivity is a rough one, from a coarse k-mesh that avoids the points of high symmetry.", "VASP then ran HSE06 on two of the defect's structures and on the perfect cell, with the atoms held. Those are the states that were stable in r²SCAN or might become so, and the hybrid hasn't tested any other charge. The valence-band top is the perfect cell's highest level, moved by r²SCAN's step from its k-point to the true top, and the gap of 0.1 eV is HSE06's by our DFT code. Spin–orbit coupling is left out, and may narrow that gap by up to a few tenths of an eV.", "As the Fermi level rises through the gap, the defect's charge goes from +1 to 0. (+1/0) is shallow: no deeper state of its electron was found, and a hydrogen-like model with a calculated band mass of 0.067 free-electron masses binds it by under 0.01 eV. No negative state was found to be stable in the gap.", "Counting from the valence-band top, the study from r²SCAN+rVV10's energies, in the same gap, has (+1/0) shallow, under 0.01 eV from the conduction-band bottom by a hydrogen-like model.", "At a charge of +1, it has 4 As at 2.35 Å, where Si had 4 As at 2.37 Å.", "At a charge of −3 at least one starting structure didn't settle, or rearranged the whole cell, and is left out.", "With so narrow a gap in r²SCAN the bands are far from parabolic, so the band mass is rough, and so is a shallow level's depth. Only the nearest neighbours are listed, so longer bonds may be left out.", "A shallow level's depth isn't the hybrid's own, since the model takes its mass and permittivity from the study in r²SCAN. The level (+1/0) lies so near the valence-band top that the charge +1 may not be stable.", "In r²SCAN+rVV10 the crystal's bands meet or nearly do, so its step to the valence-band top is rough.", "The remaining notes are on the crystal's structure and ground state.", "The ground state's bands, in r²SCAN+rVV10, touch or overlap only slightly, and that functional can close a real gap."]}, "run_times": {"this_property": ["Our DFT code, r²SCAN single point, 2 runs (8 atoms): 8 s (4×4×4 k-mesh) and 14 s (200 k-points) on 4 vCPUs (AMD EPYC).", "Our DFT code, r²SCAN single point with band energies, 5 runs (8 atoms): from 7 s (5×5×5 k-mesh, bands at 4 k-points) to 30 s (128 k-points, bands at 98 k-points) on 4 vCPUs (AMD EPYC), summing to 80 s.", "Our DFT code, r²SCAN single point with band energies (8 atoms, 128 k-points, bands at 545 k-points): 30 s on 16 vCPUs (AMD EPYC).", "Our DFT code, HSE06 single point with band energies, 4 runs (8 atoms, 75 k-points, bands at 3 k-points): 66 s to 1.8 min each on 16 vCPUs (AMD EPYC), summing to 5.3 min.", "Our DFT code, r²SCAN DFPT permittivity and Born charges with their ground state (8 atoms, 4×4×4 k-mesh): 3.0 min on 16 vCPUs (AMD EPYC).", "Our DFT code, r²SCAN DFPT Γ-point phonons with their ground state (8 atoms, 4×4×4 k-mesh): 11 min on 16 vCPUs (AMD EPYC).", "pydefect, finite-size charge corrections, 21 runs: 2 to 3 s each on 4 vCPUs (AMD EPYC), summing to 53 s.", "Its runs, timed or not, include those on the perfect crystal, and the semilocal search for the defect's structures."]}}